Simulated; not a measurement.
{"formula": "Cs2SrThSe4", "space_group": "P2/m", "property": "Bader charges", "method": {"name": "r²SCAN+rVV10, with Bader's analysis of the density", "program": "our DFT code", "known_error": "In our tests on over 100 crystals, our DFT code's and VASP's mean charges of an element differed by 0.01 e in the median, and by about 0.3 e at most, in perchlorates, where our DFT code's match a calculation with all the electrons."}, "notes": ["A Bader charge is not an oxidation state: in a salt it's usually smaller, and in an alloy it also counts how the atoms share the space.", "Our own script averages the atoms' charges, and gives any maximum of the density on a bond between two like atoms of a non-metal or metalloid to those atoms.", "The values leave out spin–orbit coupling.", "The remaining notes are on the crystal's structure and ground state.", "The gap in r²SCAN+rVV10 is typically 20 to 30% too narrow, by our tests."], "values": {"mean_charges_e": {"Cs": 0.78, "Sr": 1.51, "Th": 2.26, "Se": -1.33}, "mean_basin_volumes_Å3": {"Cs": 39.2, "Sr": 19.7, "Th": 22.6, "Se": 40.8}}, "structure": {"cell": {"a": 7.694, "b": 4.44, "c": 8.699, "beta": 107.04}, "sites": [["Cs", "1a", 0, 0, 0], ["Cs", "1e", 0.5, 0.5, 0], ["Sr", "1f", 0, 0.5, 0.5], ["Th", "1g", 0.5, 0, 0.5], ["Se", "2m", 0.2523, 0, 0.6934], ["Se", "2n", 0.2852, 0.5, 0.3083]], "relaxed_in": "r²SCAN+rVV10", "starting_structure": "a calculated one from the Alexandria database"}, "ground_state": {"method": "r²SCAN+rVV10", "program": "our DFT code", "energy_above_hull_meV_per_atom": 0, "magnetic_order": "none"}, "run_times": {"this_property": ["Our DFT code, r²SCAN+rVV10 single point with Bader charges (8 atoms, 140 k-points): 46 s on 4 vCPUs (Intel Xeon)."]}}